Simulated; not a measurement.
{"film": "amorphous In–Ga–Zn oxide (In:Ga:Zn = 2:3:1)", "defect": "one added H", "method": "Plane-wave PAW DFT in VASP 6.6.1, with the potentials In_d, Ga_d_GW, Zn, O and H, at 450 eV, in a periodic amorphous cell of about 72 metal atoms, made self-consistent at the one k-point (¼, ¼, ¼). Each run begins with a rough one in PBEsol, which in a charged cell gives a BRMIX warning, as it starts from neutral atoms. Every run is a single point at a structure that r²SCAN relaxed in our DFT code, in a cell that a learned potential had quenched. A defect's structure is a minimum from a search about one site. It needn't be the lowest there, nor its charge the stable one. The cell has one defect for about 100 O, and a uniform background cancels any charge. Its O are matched to the perfect film's by the least movement, which also names any vacant site, and a distance from the defect is from the nearest of that site and its H. r²SCAN and LAK are meta-GGAs, and HSE06 is a screened hybrid. A shift is a core electron's binding energy, as XPS sees it, less its element's mean in the perfect cell. An initial-state shift has no hole, and is that of the depth of r²SCAN's 1s level, for the metals too. A shift with the hole comes from the cost in total energy of taking an electron from one atom's O 1s, In 3d, Ga 2p or Zn 2p shell and out of the cell, while the valence electrons relax, without spin, and the atoms and the other core electrons are held. That cost less the 1s level's depth is set against its mean over eight O, or two atoms of that metal, drawn at random from the perfect cell, and the difference is added to the initial-state shift. A defect's cell is aligned with the perfect one on the levels of the half of the atoms that lie furthest from the defect. The atoms described are any hydroxyl's O, the nearest metal to any H on metal and, where electrons are trapped, the nearby metal or pair of metals whose spheres gain most s electrons in r²SCAN. Beside an H, those must also match the metals that hold the electrons in our DFT code. If that leaves no O or no metal, the most changed one is added, which is that within 4 Å whose 1s level the defect moves most, up or down. In, Ga and Zn count as bonded to O within 2.65, 2.35 and 2.5 Å, and to H within 2.45, 2.2 and 2.25, and H to O within 1.3.", "film's_making": "The film is modelled by 8 cubic, periodic and stoichiometric cells of 174 atoms, with no surface and no hydrogen of their own. A learned potential cooled each from a melt, at 10 K/ps from 1,900 to 700 K, at no pressure. r²SCAN relaxed the cells to zero pressure, though a cube keeps a shear stress of about 1 GPa, and aged them: it put a vacancy (neutral, and +2) or a proton at each O, or a hydride beside each metal atom, relaxed, undid that and relaxed again, and kept any form that was over 0.04 eV lower with no O–O or metal–metal bond. A wider search can still find lower ones. A sputtered or ALD film isn't made so, and its structure may differ.", "known_errors": "An initial-state shift can have the wrong sign beside a defect: in our first 450 or so defects, r²SCAN's hole added 0.4 to 1.0 eV at a hydroxyl, and took 0.3 to 1.0 eV from a metal with trapped electrons, 0.2 ± 0.1 from a hydride's metal and 0.1 ± 0.2 from an O beside a vacancy. Beside a charged defect that was alone, with no free carriers, the shifts would be roughly 0.2 eV higher for each positive charge and lower for each negative one, which can be 100% of them, and that isn't added. The few drawn atoms leave the zero of the shifts with a hole unsure by about 0.04 eV, or 8% of a shift of 0.5 eV. In five defects' cells, a cutoff of 600 eV or four k-points moved r²SCAN's shifts by at most 0.01 eV, or 2% of their mean size. Between gases, such shifts were within about 5% of those of PySCF with all electrons, though each metal had only two or three gases. No larger cell was tried, and no second code has repeated a film.", "lab_check": "Against hydroxyls' measured O 1s shifts in eight crystalline hydroxides and oxyhydroxides, r²SCAN's were 14% (0.16 eV) off on average, mostly too small, which passes our bar of 25%. LAK's and HSE06's were 12% off. In amorphous InGaZnO₄, ZnGa₂O₄ and ZnAl₂O₄, seven separations of O 1s from a metal's line, less the same in that metal's own oxide, were 92% (0.23 eV) off in r²SCAN, which misses that bar, though the sources themselves scatter by 0.1 to 0.3 eV. The shifts of metal–metal bonds in GaSe and InSe had the right sign and were 33% too small, but are too few for a test. No shift at a vacancy or a hydride was checked.", "series": "XPS shifts: added H atoms in amorphous In–Ga–Zn oxide (In:Ga:Zn = 2:3:1)", "cell": {"name": "cell 8, site 117", "atoms_with_no_defect": "In24 Ga36 Zn12 O102", "side_Å": 12.92, "film's_density_g/cm³": 5.81}, "charge": "+1", "hydrogen_is": "a hydroxyl", "atoms_within_4_Å_of_the_defect_or_described_below,_by_their_numbers_in_this_cell,_xyz_in_Å": "H 174: 0.00 0.00 0.00; O 116: -0.38 0.67 0.62; O 138: 0.26 -0.79 -1.45; O 115: 1.85 1.49 -0.48; Ga 30: -1.55 -0.64 -1.77; Ga 57: 0.46 2.36 0.68; Ga 40: 1.90 0.09 -1.71; In 6: -1.18 0.15 2.49; O 113: -0.99 -1.93 1.74; Zn 69: -2.13 1.88 -0.16; O 118: -2.01 1.11 -1.88; O 120: -2.37 -1.79 -0.52; O 72: -3.01 0.84 1.35; O 117: -0.58 2.39 2.51; O 162: -0.81 3.42 -0.18; Zn 60: 0.77 -2.61 -2.24; Ga 54: -1.29 -3.26 0.45; O 163: 0.62 -0.69 3.43; O 164: 2.80 -1.48 -1.95; O 91: 3.51 -0.78 1.13; Ga 43: 0.29 -2.68 2.85; In 7: 2.62 -0.55 2.93", "atoms": [{"line": "O 1s of atom 116", "is": "a hydroxyl's O", "neighbours_(and_how_many_O_each_metal_has)": "Ga at 1.89 Å (5 O), In at 2.10 Å (6 O), Zn at 2.27 Å (5 O); H at 0.990 Å", "from_the_defect_Å": 0.99, "in_the_perfect_film": "Ga at 1.88 Å (5 O), Ga at 1.89 Å (4 O), In at 2.09 Å (6 O), Zn at 2.27 Å (5 O)", "moved_from_there_Å": 0.18, "initial-state_shift_in_r²SCAN_eV": 0.7, "of_which_the_change_from_the_perfect_film_eV": 0.73, "shift_with_the_hole_eV": {"r²SCAN": 1.21, "LAK": 1.3, "HSE06": 1.22}}, {"line": "Ga 2p of atom 40", "is": "the most changed metal within 4 Å", "neighbours": "O at 1.82, 1.86, 1.88 and 1.91 Å; nearest metal Zn at 2.98 Å", "from_the_defect_Å": 2.56, "in_the_perfect_film": "O at 1.81, 1.83, 1.85 and 1.92 Å; nearest metal Ga at 3.14 Å", "moved_from_there_Å": 0.14, "initial-state_shift_in_r²SCAN_eV": 0.25, "of_which_the_change_from_the_perfect_film_eV": 0.35, "shift_with_the_hole_eV": {"r²SCAN": 0.26, "LAK": 0.21, "HSE06": 0.27}}], "other_atoms_within_4_Å": {"columns": "the atom (and its neighbours), its distance from the defect in Å, its initial-state shift in r²SCAN, and the change in that from the perfect film, in eV", "rows": ["O 138 (Ga2Zn) 1.67 0.19 0.23", "O 115 (InGa2) 2.42 0.02 0.03", "Ga 30 (4 O) 2.44 0.10 0.30", "Ga 57 (5 O) 2.50 0.16 0.04", "In 6 (6 O) 2.76 0.06 0.08", "O 113 (InGa2) 2.78 -0.34 0.04", "Zn 69 (5 O) 2.85 0.09 -0.06", "O 118 (GaZn2) 2.96 -0.31 0.14", "O 120 (InGa2Zn) 3.02 0.33 -0.01", "O 72 (In3Zn) 3.40 0.62 0.12", "O 117 (In2Ga2) 3.51 0.22 0.01", "O 162 (In2GaZn) 3.51 -0.10 0.05", "Zn 60 (5 O, was 4 O) 3.53 -0.43 0.00", "Ga 54 (5 O) 3.54 0.00 -0.02", "O 163 (In2GaZn) 3.56 -0.20 -0.03", "O 164 (In2GaZn, was In2Ga) 3.72 -0.35 0.34", "O 91 (In3) 3.77 0.16 0.07", "Ga 43 (5 O) 3.92 -0.36 0.00", "In 7 (5 O) 3.97 -0.08 -0.04"]}, "initial-state_shifts_in_r²SCAN_of_the_cell's_101_O_other_than_a_hydroxyl's": {"mean_change_from_the_perfect_film_of_the_11_within_4_Å_eV": 0.09, "greatest_eV": {"here": 1.04, "at_the_same_sites_in_the_perfect_film": 0.98}, "number_over_+0.8_eV": {"here": 2, "at_the_same_sites_in_the_perfect_film": 3}}, "rough_addition_to_the_shifts_beside_the_defect_if_it_were_alone,_with_no_background_or_free_carriers,_as_a_point_charge_in_the_film's_calculated_static_permittivity_eV": 0.2, "mean_seconds_for_one_hole_on_16_vCPUs,_with_the_last_two_starting_from_r²SCAN's_orbitals": {"the start in PBEsol": 264, "r²SCAN": 362, "LAK": 485, "HSE06": 2606}, "run_times": ["r²SCAN ground state, with core levels and field gradients, in VASP, 2 runs (174 to 175 atoms): 685 to 928 s each on 16 vCPUs (AMD EPYC, Intel Xeon).", "single points with a core hole in r²SCAN, then LAK, then HSE06, in VASP, 2 runs (175 atoms): 3,462 to 3,976 s each on 16 vCPUs (Intel Xeon).", "LAK ground state, with core levels and field gradients, in VASP (175 atoms): 897 s on 16 vCPUs (Intel Xeon).", "HSE06 ground state, with core levels and field gradients, in VASP (175 atoms): 4,723 s on 16 vCPUs (AMD EPYC)."]}